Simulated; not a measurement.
{"formula": "AgInSiSe4", "space_group": "I-4", "property": "spin–orbit splittings at the band edges", "method": {"name": "r²SCAN with spin–orbit coupling", "program": "dft", "known_error": "In our tests on 11 semiconductors with no atom heavier than tellurium, r²SCAN's split-off energies were typically 5% under the measured ones (in Carrier and Wei, arXiv:cond-mat/0403409), while its gaps are usually too narrow, and its spin splittings have had only one test against measurement (Sakano et al., arXiv:1205.3005)."}, "notes": ["The bands, and so the gap, were made self-consistent with spin–orbit coupling, with no atom moved.", "Coordinates of k are in the reciprocal axes of the conventional cell.", "The remaining notes are on the crystal's structure and ground state.", "r²SCAN+rVV10 puts Cu's and Ag's filled d levels too high, so such a compound's gap is typically 0.6 to 1.1 eV too narrow, and can close."], "structure": {"cell": {"a": 6.045, "c": 10.284}, "sites": [["Ag", "2a", 0, 0, 0], ["In", "2b", 0, 0, 0.5], ["Si", "2c", 0, 0.5, 0.25], ["Se", "8g", 0.234, 0.2617, 0.3536]], "relaxed_in": "r²SCAN+rVV10", "starting_structure": "a calculated one from the Alexandria database"}, "values": {"r²SCAN_gap_without_the_coupling_eV": 1.82, "r²SCAN_gap_with_the_coupling_eV": 1.81, "valence_top_at": "near k = (0.5, 0.46, 0)", "conduction_bottom_at": "Γ", "valence_spin_splitting_meV": 22, "valence_spin_splitting_coefficient_α_eV_Å": 0.34, "conduction_spin_splitting_meV": 0, "conduction_spin_splitting_coefficient_α_eV_Å": "under 0.05"}, "ground_state": {"method": "r²SCAN+rVV10", "program": "dft", "energy_above_hull_meV_per_atom": 12, "magnetic_order": "none"}, "notes_on_the_results": {"notes": ["Without the coupling, neither edge is a threefold level that lies clear of the other bands, so no split-off energy is given.", "Spins at the valence edge: the band's two branches lie 22 meV apart. The edge lies 0.043 Å⁻¹ from the zone-boundary point k = (0.5, 0.5, 0), where time reversal makes them meet, and 8.3 meV higher than the band there. Near that point they part by 2αk, with a linear coefficient α of 0.34 eV Å along [2 3 0] and 0.08 across it. The spins keep mostly to one axis, roughly along [1 −1 0]. Their component along it makes up 91% of their squared length, with each direction of k weighted by its splitting squared. The points that are equivalent to it, or nearly, have other axes, and over them all the share is 48%. Rashba's pattern makes up 27% of the spins' squared length, with the same weights.", "Spins at the conduction edge: the band's two branches lie within 1 meV of each other. Near Γ they have no splitting that is linear in k, or one with a coefficient under 0.05 eV Å. The fit gives about 0.010, which is too small to be resolved here."]}, "run_times": {"this_property": ["r²SCAN single point, 2 runs (7 atoms): 11 s (4×4×4 k-mesh) and 15 s (6×6×6 k-mesh) on 4 vCPUs (AMD EPYC).", "r²SCAN single point with band energies, 2 runs (7 atoms, 4×4×4 k-mesh): 10 s (bands at 8 k-points) and 20 s (bands at 62 k-points) on 4 vCPUs (AMD EPYC).", "r²SCAN+SOC single point with band energies (7 atoms, 4×4×4 k-mesh, with a search for the band edges over many further k-points): 20 s on 16 vCPUs (AMD EPYC).", "Together these used 9.1 vCPU-minutes."]}}